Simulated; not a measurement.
{"formula": "KSrAsO4·8H2O", "space_group": "I4_1md", "property": "electronic permittivity and Born charges", "method": {"name": "HSE06 perturbation theory, with the ions held, on the structure from r²SCAN", "program": "dft", "known_error": "In our tests of HSE06 on 19 crystals without moments, the electronic permittivity was typically 2% from the measured one, and at worst 35% too low, but no tested crystal was molecular or hydrogen-bonded."}, "notes": ["The indices and the reflectance, at normal incidence, hold well below the gap and above the vibrations, and the polarisability is by Clausius and Mossotti's relation. A single permittivity is a mean over directions, and the single index and the reflectance follow from the mean electronic permittivity. The principal indices are listed lowest first, and the birefringence is their spread.", "Tensors have x along a and y in the plane of a and b, and a Born tensor is that of the atom at its site's listed position, with a row for each direction of the field. An element's sites are numbered in the structure's order.", "The structure's stability wasn't tested in HSE06.", "The remaining notes are on the crystal's structure and ground state.", "The gap in r²SCAN is typically 20 to 30% too narrow, by our tests."], "values": {"electronic_permittivity": 2.25, "refractive_index": 1.5, "principal_refractive_indices": [1.488, 1.505, 1.505], "birefringence": 0.017, "reflectance_below_the_gap": 0.04, "electronic_polarisability_Å3_per_formula_unit": 20.8, "electronic_permittivity_tensor": [[2.26, 0, 0], [0, 2.26, 0], [0, 0, 2.21]], "born_charges_e": [{"site": "K", "mean": 1.16, "tensor": [[1.17, 0, 0], [0, 1.17, 0], [0, 0, 1.15]]}, {"site": "Sr", "mean": 2.38, "tensor": [[2.62, 0, 0], [0, 2.32, 0], [0, 0, 2.2]]}, {"site": "H1", "mean": 0.56, "tensor": [[0.88, 0.33, -0.22], [0.29, 0.48, -0.06], [-0.16, -0.04, 0.33]]}, {"site": "H2", "mean": 0.57, "tensor": [[0.92, -0.37, 0.18], [-0.31, 0.48, -0.06], [0.08, -0.02, 0.31]]}, {"site": "H3", "mean": 0.6, "tensor": [[0.57, 0.13, 0.41], [0.21, 0.37, 0.24], [0.46, 0.15, 0.86]]}, {"site": "H4", "mean": 0.6, "tensor": [[0.55, -0.1, -0.4], [-0.15, 0.32, 0.14], [-0.46, 0.08, 0.93]]}, {"site": "As", "mean": 3.17, "tensor": [[3.19, 0, 0], [0, 3.37, 0], [0, 0, 2.94]]}, {"site": "O1", "mean": -1.77, "tensor": [[-1.44, 0, 0], [0, -2.19, -0.47], [0, -0.49, -1.67]]}, {"site": "O2", "mean": -1.11, "tensor": [[-1.42, 0, 0], [0, -1.04, -0.08], [0, -0.07, -0.86]]}, {"site": "O3", "mean": -1.09, "tensor": [[-1.38, 0, 0], [0, -1.03, 0.12], [0, 0.1, -0.85]]}, {"site": "O4", "mean": -1.74, "tensor": [[-1.45, 0, 0], [0, -2.04, -0.33], [0, -0.37, -1.74]]}, {"site": "O5", "mean": -1.16, "tensor": [[-0.94, 0.09, 0.11], [0.09, -1.09, 0.06], [0.04, 0.04, -1.44]]}]}, "structure": {"cell": {"a": 7.108, "c": 23.53}, "sites": [["K", "4a", 0, 0, -0.0002], ["Sr", "4a", 0, 0, 0.1596], ["H", "16c", 0.1095, 0.3543, 0.074], ["H", "16c", 0.1099, 0.1412, 0.3465], ["H", "16c", 0.1696, 0.2289, 0.6759], ["H", "16c", 0.1743, 0.2929, 0.7385], ["As", "4a", 0, 0, 0.5828], ["O", "8b", 0, 0.1981, 0.623], ["O", "8b", 0, 0.219, 0.3375], ["O", "8b", 0, 0.2831, 0.0872], ["O", "8b", 0, 0.3013, 0.7929], ["O", "16c", 0.2313, 0.2576, 0.4559]], "relaxed_in": "r²SCAN", "starting_structure": "a calculated one from the Materials Project"}, "ground_state": {"method": "r²SCAN", "program": "dft", "energy_above_hull_meV_per_atom": 0, "magnetic_order": "none"}, "run_times": {"this_property": ["HSE06 single point (62 atoms, 9 k-points): 19 s on 16 vCPUs (AMD EPYC).", "HSE06 DFPT permittivity and Born charges with their ground state (62 atoms, 9 k-points, further k-points of its own for the field's response): 2.3 min on 32 vCPUs (Intel Xeon).", "Together these used 80 vCPU-minutes."]}}